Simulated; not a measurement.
{"formula": "FePtAl2", "space_group": "P4/mmm", "property": "magnetocrystalline anisotropy and orbital moments", "method": {"name": "r²SCAN with spin–orbit coupling, in the projected form, by second variation, summed by tetrahedra", "program": "dft", "known_error": "On 20 ferromagnetic metals in our tests, given their measured structures and orders, it had the measured easy direction for 16 and the anisotropy constant within a factor of two for 10, but another order can reverse its sign. r²SCAN has no unique form for spins that can tilt. On 60 random magnets with small cells, in the DFT code but with smearing, older PAW data and coarser k-meshes, the spin–orbit part in its multicollinear form, which we trust less, differed from the projected form's by a median of 21%, and had the other sign for 6. In the projected form, second variation came within 10% of self-consistent runs for 56 of the 58 of those that had both."}, "notes": ["With so heavy an element, second variation can be a third off a self-consistent result.", "The anisotropy is for 0 K, and includes the dipolar energy. We haven't tested the orbital moments against measurements.", "The remaining notes are on the crystal's structure and ground state.", "r²SCAN puts the magnetic metals Cr, Fe and Co too low in energy beside many of their compounds, so one that has been made can seem unstable, most of all where that element is among its competing phases.", "r²SCAN can give a metal moments that are too large, or that the real one lacks, and can choose the wrong order."], "structure": {"cell": {"a": 3.994, "c": 3.394}, "sites": [["Fe", "1a", 0, 0, 0], ["Pt", "1c", 0.5, 0.5, 0], ["Al", "2e", 0, 0.5, 0.5]], "relaxed_in": "r²SCAN", "starting_structure": "a calculated one from the Alexandria database"}, "values": {"anisotropy_constant_MJ_per_m3": -6.53, "anisotropy_energy_meV_per_magnetic_atom": -2.2, "easy_plane_at_right_angles_to": "c", "direction_is_clear_of_the_k_point_error": true, "field_that_turns_it_out_of_the_plane_T": 38, "spin_magnetisation_T": 0.44, "orbital_moments_μB": {"spins along c": {"Fe": 0.062}, "spins along a": {"Fe": 0.049}}}, "ground_state": {"method": "r²SCAN", "program": "dft", "energy_above_hull_meV_per_atom": 99, "magnetic_order": "ferromagnetic"}, "notes_on_the_results": {"notes": ["Spin–orbit coupling is added to the collinear state by second variation. In r²SCAN the spin moments within atomic spheres are Fe 2.25, Al −0.05 μB.", "The spins lie in the plane at right angles to c. Along c they cost 2.21 meV per magnetic atom more, so K = −6.53 MJ/m³, to within about 0.21 from the k-points and how they are summed.", "In meV per magnetic atom, the energy along a less that along c is made of −2.15 from spin–orbit coupling in second variation with smearing, −0.06 from removing the smearing and +0.00 from the dipolar fields between the atoms (without a sample's shape). Half the change in each element's spin–orbit energy is Fe +0.13, Pt −2.28, Al −0.01. That splits what two elements cause together equally between them, and would add up to the first part if second order were exact.", "Orbital moments are means over a site's atoms, projected on orthogonalised (Löwdin) atomic orbitals, in second variation, and positive where parallel to the atom's spin.", "As a magnet it has no easy axis, and so no magnetic hardness.", "The dipolar part is summed over the spin density of the run without spin–orbit coupling. It leaves out each atom's field on itself, taking an atom to be all the points that lie nearest to it.", "In its projected form, r²SCAN sees the spin density only along the direction that is being tested, so a tilt of the spins away from that direction has no exchange field.", "The finest k-mesh has 18,522 points. The directions' energies are summed on it by tetrahedra, which have no smearing but converge more slowly with the k-mesh. The density, the spin and orbital moments and the elements' shares have a Gaussian smearing of 0.1 eV. The PAW data and the cutoff, of 627 eV, are the defaults of the DFT code.", "The remaining notes are on the crystal's structure and ground state.", "Another structure of this formula, one built by analogy with a form of RuPtAl₂, in space group Fm-3m, lies 24 meV per atom below the crystal."]}, "run_times": {"this_property": ["r²SCAN single point (4 atoms, 686 k-points, spin-polarised): 8 s on 4 vCPUs (Intel Xeon).", "NumPy and SciPy, dipolar sum over the spin density: 1 s on 4 vCPUs (Intel Xeon).", "r²SCAN single point with force-theorem magnetic anisotropy, continued from the converged state, 2 runs (4 atoms, 686 k-points, spin-polarised): 50 s (5,488-point k-mesh for the non-self-consistent bands) and 1.7 min (18,522-point k-mesh for the non-self-consistent bands) on 4 vCPUs (Intel Xeon).", "Together these used 11 vCPU-minutes."]}}